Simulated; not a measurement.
{"formula": "SrMg2Si", "space_group": "P4/nmm", "property": "Bader charges", "method": {"name": "r²SCAN, with Bader's analysis of the density", "program": "our DFT code", "known_error": "In our tests on over 100 crystals, our DFT code's and VASP's mean charges of an element differed by 0.01 e in the median, and by about 0.3 e at most, in perchlorates, where our DFT code's match a calculation with all the electrons."}, "notes": ["Sites are numbered by element in the order of the structure's list, and are given only where an element's atoms differ by 0.05 e or more.", "A Bader charge is not an oxidation state: in a salt it's usually smaller, and in an alloy it also counts how the atoms share the space.", "Our own script averages the atoms' charges, and gives any maximum of the density on a bond between two like atoms of a non-metal or metalloid to those atoms.", "Electrons between the atoms, as in an electride, count as an atom's unless the density has a maximum there."], "values": {"mean_charges_e": {"Sr": 1.29, "Mg": 0.8, "Si": -2.89}, "charges_of_unlike_sites_e": {"Mg1": 1.5, "Mg2": 0.1}, "mean_basin_volumes_Å3": {"Sr": 21.4, "Mg": 18.2, "Si": 46.3}}, "structure": {"origin_choice": 2, "cell": {"a": 4.447, "c": 10.523}, "sites": [["Sr", "2c", 0.25, 0.25, 0.2513], ["Mg", "2a", 0.75, 0.25, 0], ["Mg", "2c", 0.25, 0.25, 0.5741], ["Si", "2c", 0.25, 0.25, 0.8437]], "relaxed_in": "r²SCAN", "starting_structure": "a calculated one from the Alexandria database"}, "ground_state": {"method": "r²SCAN", "program": "our DFT code", "energy_above_hull_meV_per_atom": 72, "magnetic_order": "none"}, "run_times": {"this_property": ["Our DFT code, r²SCAN single point with Bader charges (8 atoms, 432 k-points): 13 s on 4 vCPUs (AMD EPYC)."]}}